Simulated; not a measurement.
{"formula": "Er2Au5F21", "space_group": "P-1", "property": "electric field gradients and quadrupole couplings", "method": {"name": "r²SCAN", "program": "our DFT code", "known_error": "These runs use's own PAW data, which differ from the ground state's."}, "notes": ["The gradients are for atoms at rest. Vzz is the tensor's principal value of largest size. A coupling is the size of eQVzz/h, for the isotope's tabulated quadrupole moment Q (Stone, IAEA, INDC(NDS)-0833, 2021). A site's number counts its element's sites in the structure's order.", "Spin–orbit coupling is left out, which can move the gradients at and beside Au. In our tests it moved some heavy elements' by next to nothing, and Bi's in Bi₂Se₃ by over half.", "Any hyperfine field from the 4f moments of Er is left out.", "The remaining notes are on the crystal's structure and ground state.", "Er is calculated as trivalent, with its 4f electrons held in the core, so their moment and levels are left out. Its PAW file is pslibrary's, regenerated with an added f projector that was set by agreement with VASP.", "The gap in r²SCAN is usually too narrow, but the 4f levels that are left out, above all Pr's and Tb's, can really lie inside a wide gap, and make the real one narrower still.", "With spin–orbit coupling a gap in r²SCAN is usually too narrow, so it needn't be nearer the real one than the gap without.", "The ground state's values with spin–orbit coupling are our DFT code's without it, plus the changes that VASP finds in r²SCAN, since our DFT code can't add it with our PAW files that hold 4f electrons in the core."], "caution": "The crystal's structure or ground state is in some doubt; see the notes after the results.", "structure": {"cell": {"a": 7.8, "b": 8.969, "c": 11.773, "alpha": 89.11, "beta": 87.16, "gamma": 87.37}, "sites": [["Er", "2i", 0.1641, 0.183, 0.9969], ["Er", "2i", 0.1763, 0.3134, 0.4948], ["Au", "2i", 0.058, 0.507, 0.7881], ["Au", "2i", 0.0609, 0.9808, 0.7004], ["Au", "2i", 0.3167, 0.7199, 0.4049], ["Au", "2i", 0.3369, 0.7769, 0.0938], ["Au", "2i", 0.477, 0.7485, 0.7607], ["F", "1a", 0, 0, 0], ["F", "1g", 0, 0.5, 0.5], ["F", "2i", 0.0047, 0.1449, 0.4214], ["F", "2i", 0.0711, 0.3967, 0.0876], ["F", "2i", 0.082, 0.1237, 0.1878], ["F", "2i", 0.0735, 0.7235, 0.3747], ["F", "2i", 0.0954, 0.3861, 0.3106], ["F", "2i", 0.0984, 0.7322, 0.0727], ["F", "2i", 0.1443, 0.1111, 0.812], ["F", "2i", 0.201, 0.4135, 0.6679], ["F", "2i", 0.2052, 0.3965, 0.8904], ["F", "2i", 0.2041, 0.0859, 0.5903], ["F", "2i", 0.29, 0.7154, 0.8672], ["F", "2i", 0.3194, 0.7411, 0.6427], ["F", "2i", 0.3242, 0.9705, 0.0156], ["F", "2i", 0.3355, 0.5063, 0.4446], ["F", "2i", 0.3068, 0.9232, 0.3578], ["F", "2i", 0.3417, 0.2111, 0.3539], ["F", "2i", 0.3577, 0.5914, 0.1745], ["F", "2i", 0.3728, 0.2448, 0.1109], ["F", "2i", 0.4262, 0.1843, 0.8837], ["F", "2i", 0.4428, 0.2687, 0.5647]], "relaxed_in": "r²SCAN", "starting_structure": "a measured one from the Crystallography Open Database"}, "values": {"sites": {"Er1": {"Vzz_1e21_V_per_m2": null}, "Er2": {"Vzz_1e21_V_per_m2": null}, "Au1": {"Vzz_1e21_V_per_m2": -26.2, "asymmetry": 0.25, "Vzz_axis": "at 87° to its shortest bond (to F)", "isotope": "197Au", "quadrupole_coupling_size_MHz": 346, "highest_NQR_line_MHz": 175}, "Au2": {"Vzz_1e21_V_per_m2": -27.9, "asymmetry": 0.03, "Vzz_axis": "at 88° to its shortest bond (to F)", "isotope": "197Au", "quadrupole_coupling_size_MHz": 369, "highest_NQR_line_MHz": 185}, "Au3": {"Vzz_1e21_V_per_m2": -25.1, "asymmetry": 0.23, "Vzz_axis": "at 90° to its shortest bond (to F)", "isotope": "197Au", "quadrupole_coupling_size_MHz": 332, "highest_NQR_line_MHz": 167}, "Au4": {"Vzz_1e21_V_per_m2": -22.1, "asymmetry": 0.25, "Vzz_axis": "at 87° to its shortest bond (to F)", "isotope": "197Au", "quadrupole_coupling_size_MHz": 292, "highest_NQR_line_MHz": 148}, "Au5": {"Vzz_1e21_V_per_m2": -16.7, "asymmetry": 0.16, "Vzz_axis": "at 89° to its shortest bond (to F)", "isotope": "197Au", "quadrupole_coupling_size_MHz": 221, "highest_NQR_line_MHz": 111}, "F1": {"Vzz_1e21_V_per_m2": 7.48, "asymmetry": 0.19}, "F2": {"Vzz_1e21_V_per_m2": 7.14, "asymmetry": 0.53}, "F3": {"Vzz_1e21_V_per_m2": 22.9, "asymmetry": 0.07}, "F4": {"Vzz_1e21_V_per_m2": 23.3, "asymmetry": 0.11}, "F5": {"Vzz_1e21_V_per_m2": 23.7, "asymmetry": 0.06}, "F6": {"Vzz_1e21_V_per_m2": 21.5, "asymmetry": 0.19}, "F7": {"Vzz_1e21_V_per_m2": 24.3, "asymmetry": 0.06}, "F8": {"Vzz_1e21_V_per_m2": 21.9, "asymmetry": 0.1}, "F9": {"Vzz_1e21_V_per_m2": 23.7, "asymmetry": 0.05}, "F10": {"Vzz_1e21_V_per_m2": 22.2, "asymmetry": 0.09}, "F11": {"Vzz_1e21_V_per_m2": 22.2, "asymmetry": 0.23}, "F12": {"Vzz_1e21_V_per_m2": 23.1, "asymmetry": 0.17}, "F13": {"Vzz_1e21_V_per_m2": 25.0, "asymmetry": 0.04}, "F14": {"Vzz_1e21_V_per_m2": 26.1, "asymmetry": 0.04}, "F15": {"Vzz_1e21_V_per_m2": 20.8, "asymmetry": 0.15}, "F16": {"Vzz_1e21_V_per_m2": 20.1, "asymmetry": 0.09}, "F17": {"Vzz_1e21_V_per_m2": 27.1, "asymmetry": 0.02}, "F18": {"Vzz_1e21_V_per_m2": 21.3, "asymmetry": 0.15}, "F19": {"Vzz_1e21_V_per_m2": 26.7, "asymmetry": 0.07}, "F20": {"Vzz_1e21_V_per_m2": 21.0, "asymmetry": 0.06}, "F21": {"Vzz_1e21_V_per_m2": 23.5, "asymmetry": 0.19}, "F22": {"Vzz_1e21_V_per_m2": 23.6, "asymmetry": 0.02}}}, "ground_state": {"method": "r²SCAN", "program": "our DFT code", "energy_above_hull_meV_per_atom": 0, "magnetic_order_without_4f_moments": "none"}, "notes_on_the_results": {"notes": ["In 10²¹ V/m², Vzz comes out as −14.4 (asymmetry 0.70) at Er1 and −12.7 (asymmetry 0.11) at Er2. That isn't given as a value, since the 4f electrons are frozen as a round shell, which leaves out their own gradient.", "By Löwdin's projections in our DFT code, Au1's d orbitals hold 8.80 electrons, and dxy + dx²−y² − (dxz + dyz)/2 − dz² is −0.93, with z along the axis of Vzz; Au2's d orbitals hold 8.80 electrons, and dxy + dx²−y² − (dxz + dyz)/2 − dz² is −0.94, with z along the axis of Vzz; Au3's d orbitals hold 8.81 electrons, and dxy + dx²−y² − (dxz + dyz)/2 − dz² is −0.91, with z along the axis of Vzz. These counts move charge from anions to cations, so they compare only between sites with like neighbours, and to about 0.03 electron. A positive imbalance makes Vzz more positive, but uneven p orbitals, which aren't counted, often outweigh it.", "The gradient at Au1, Au2, Au3, Au4 and Au5 is less sure than the known error says. Those of linear gold(I) were 11 to 38% too small, and those of square-planar gold(III) up to 1.9 mm/s off, most of all where the measured one is near zero.", "The remaining notes are on the crystal's structure and ground state.", "The ground state's band edges weren't searched for again with spin–orbit coupling, so its gap with that may be too wide."]}, "run_times": {"this_property": ["Our DFT code, r²SCAN single point with electric field gradients (56 atoms, 48 k-points): 34 s on 16 vCPUs (Intel Xeon).", "Our DFT code, r²SCAN single point (56 atoms, 48 k-points): 89 s on 16 vCPUs (AMD EPYC).", "Together these used 33 vCPU-minutes."]}}